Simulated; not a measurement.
{"formula": "HfZrAu2Ge4", "space_group": "P4mm", "property": "Bader charges", "method": {"name": "r²SCAN, with Bader's analysis of the density", "program": "our DFT code", "known_error": "In our tests on over 100 crystals, our DFT code's and VASP's mean charges of an element differed by 0.01 e in the median, and by about 0.3 e at most, in perchlorates, where our DFT code's match a calculation with all the electrons."}, "notes": ["Sites are numbered by element in the order of the structure's list, and are given only where an element's atoms differ by 0.05 e or more.", "A Bader charge is not an oxidation state: in a salt it's usually smaller, and in an alloy it also counts how the atoms share the space.", "Our own script averages the atoms' charges, and gives any maximum of the density on a bond between two like atoms of a non-metal or metalloid to those atoms.", "Electrons between the atoms, as in an electride, count as an atom's unless the density has a maximum there.", "The values leave out spin–orbit coupling."], "structure": {"cell": {"a": 3.903, "c": 9.441}, "sites": [["Hf", "1a", 0, 0, 0], ["Zr", "1b", 0.5, 0.5, 0.4552], ["Au", "2c", 0.5, 0, 0.7298], ["Ge", "1a", 0, 0, 0.5228], ["Ge", "1b", 0.5, 0.5, 0.9369], ["Ge", "2c", 0.5, 0, 0.2262]], "relaxed_in": "r²SCAN", "starting_structure": "a calculated one from the Open Quantum Materials Database"}, "values": {"mean_charges_e": {"Hf": 1.59, "Zr": 1.54, "Au": -0.52, "Ge": -0.52}, "charges_of_unlike_sites_e": {"Ge1": -0.47, "Ge2": -0.49, "Ge3": -0.57}, "mean_basin_volumes_Å3": {"Hf": 14.3, "Zr": 14.5, "Au": 19.0, "Ge": 19.3}}, "ground_state": {"method": "r²SCAN", "program": "our DFT code", "energy_above_hull_meV_per_atom": 90, "magnetic_order": "none"}, "run_times": {"this_property": ["Our DFT code, r²SCAN single point with Bader charges (8 atoms, 600 k-points): 69 s on 4 vCPUs (Intel Xeon)."]}}